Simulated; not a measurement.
{"formula": "C7H9N", "space_group": "C2/c", "property": "spin–orbit splittings at the band edges", "method": {"name": "r²SCAN with spin–orbit coupling", "program": "dft", "known_error": "In our tests on 11 semiconductors with no atom heavier than tellurium, r²SCAN's split-off energies were typically 5% under the measured ones (in Carrier and Wei, arXiv:cond-mat/0403409), while its gaps are usually too narrow, and its spin splittings have had only one test against measurement (Sakano et al., arXiv:1205.3005)."}, "notes": ["The bands, and so the gap, were made self-consistent with spin–orbit coupling, with no atom moved.", "The crystal has an inversion, which with time reversal keeps every level twofold, so no band's spins are split.", "Coordinates of k are in the reciprocal axes of the conventional cell.", "The remaining notes are on the crystal's structure and ground state.", "In a crystal of molecules, the gap in r²SCAN+rVV10 was typically 35 to 45% narrower than by G₀W₀ in our tests."], "structure": {"cell": {"a": 12.901, "b": 6.223, "c": 9.229, "beta": 127.75}, "sites": [["C", "4e", 0, 0.1156, 0.25], ["C", "8f", 0.0833, 0.2201, 0.9039], ["C", "8f", 0.0886, -0.0039, 0.9127], ["C", "8f", 0.1847, 0.1169, 0.5912], ["H", "4e", 0, 0.2906, 0.25], ["H", "8f", 0.1496, 0.3142, 0.0277], ["H", "8f", 0.1624, 0.0851, 0.686], ["H", "8f", 0.1812, 0.2903, 0.5717], ["H", "8f", 0.2151, 0.4384, 0.3429], ["N", "4e", 0, 0.669, 0.25]], "relaxed_in": "r²SCAN+rVV10", "starting_structure": "a measured one from the Crystallography Open Database"}, "values": {"r²SCAN_gap_without_the_coupling_eV": 3.87, "r²SCAN_gap_with_the_coupling_eV": 3.87, "valence_top_at": "near k = (0, 0.47, 0.01)", "conduction_bottom_at": "zone-boundary point k = (1, 0, 0)", "valence_spin_splitting_meV": 0, "valence_spin_splitting_coefficient_α_eV_Å": 0, "conduction_spin_splitting_meV": 0, "conduction_spin_splitting_coefficient_α_eV_Å": 0}, "ground_state": {"method": "r²SCAN+rVV10", "program": "dft", "energy_above_hull_meV_per_atom": 128, "magnetic_order": "none"}, "notes_on_the_results": {"notes": ["Without the coupling, neither edge is a threefold level that lies clear of the other bands, so no split-off energy is given.", "The remaining notes are on the crystal's structure and ground state.", "Its volume ends 8% smaller than in the measured structure from which it began. The calculation leaves out thermal and zero-point expansion."]}, "run_times": {"this_property": ["r²SCAN single point (34 atoms, 36 k-points): 12 s on 4 vCPUs (Intel Xeon).", "r²SCAN single point (34 atoms, 144 k-points): 9 s on 16 vCPUs (Intel Xeon).", "r²SCAN single point with band energies, 3 runs (34 atoms, 36 k-points): from 3 s (bands at 15 k-points) to 13 s (bands at 28 k-points) on 16 vCPUs, summing to 21 s.", "r²SCAN+SOC single point with band energies (34 atoms, 36 k-points, with a search for the band edges over many further k-points): 16 s on 16 vCPUs (Intel Xeon).", "Together these used 13 vCPU-minutes."]}}